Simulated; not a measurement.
{"formula": "CsAg3TiSe4", "space_group": "P-43m", "property": "spin–orbit splittings at the band edges", "method": {"name": "r²SCAN with spin–orbit coupling", "program": "dft", "known_error": "In our tests on 11 semiconductors with no atom heavier than tellurium, r²SCAN's split-off energies were typically 5% under the measured ones (in Carrier and Wei, arXiv:cond-mat/0403409), while its gaps are usually too narrow, and its spin splittings have had only one test against measurement (Sakano et al., arXiv:1205.3005)."}, "notes": ["The bands, and so the gap, were made self-consistent with spin–orbit coupling, with no atom moved.", "The remaining notes are on the crystal's structure and ground state.", "r²SCAN+rVV10 puts Cu's and Ag's filled d levels too high, so such a compound's gap is typically 0.6 to 1.1 eV too narrow, and can close."], "caution": "The crystal's structure or ground state is in some doubt; see the notes after the results.", "values": {"r²SCAN_gap_without_the_coupling_eV": 1.5, "r²SCAN_gap_with_the_coupling_eV": 1.48, "valence_top_at": "R", "conduction_bottom_at": "Γ", "valence_split_off_energy_eV": 0.05, "valence_spin_splitting_meV": 0, "conduction_spin_splitting_meV": 0, "conduction_spin_splitting_coefficient_α_eV_Å": "under 0.05"}, "structure": {"cell": {"a": 6.516}, "sites": [["Cs", "1a", 0, 0, 0], ["Ag", "3c", 0, 0.5, 0.5], ["Ti", "1b", 0.5, 0.5, 0.5], ["Se", "4e", 0.2879, 0.2879, 0.2879]], "relaxed_in": "r²SCAN+rVV10", "starting_structure": "a calculated one, made by putting other elements into a structure from the Materials Project or the Crystallography Open Database and relaxing it with the learned potential PET-OMat"}, "ground_state": {"method": "r²SCAN+rVV10", "program": "dft", "energy_above_hull_meV_per_atom": 84, "magnetic_order": "none"}, "notes_on_the_results": {"notes": ["Without the coupling, the valence edge at R is a threefold level. With it, the edge there is fourfold, counting spins, and a twofold level lies 50 meV lower, which is the split-off energy.", "Without the coupling, the conduction edge isn't a threefold level that lies clear of the other bands, so it gets no split-off energy.", "Spins at the valence edge: the band's two branches lie within 1 meV of each other. At R the level is fourfold, or nearly, so no one linear coefficient describes it.", "Spins at the conduction edge: the band's two branches lie within 1 meV of each other. Near Γ they have no splitting that is linear in k, or one with a coefficient under 0.05 eV Å.", "The remaining notes are on the crystal's structure and ground state.", "Another structure of this formula, one from OQMD in space group P2_1/m, lies 81 meV per atom below the crystal."]}, "run_times": {"this_property": ["r²SCAN single point, 2 runs (9 atoms): 7 s (32 k-points) and 9 s (128 k-points) on 4 vCPUs (Intel Xeon).", "r²SCAN single point with band energies, 2 runs (9 atoms, 32 k-points): 11 s (bands at 8 k-points) and 16 s (bands at 19 k-points) on 4 vCPUs (Intel Xeon).", "r²SCAN+SOC single point with band energies (9 atoms, 32 k-points, with a search for the band edges over many further k-points): 35 s on 16 vCPUs (Intel Xeon).", "Together these used 12 vCPU-minutes."]}}